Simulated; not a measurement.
{"formula": "NiB", "space_group": "Cmcm", "property": "core-level shift in X-ray photoemission", "of": {"line": "B 1s", "reference": "ZrB₂, in space group 191"}, "method": {"name": "r²SCAN without spin–orbit coupling, with a core electron lifted to the Fermi level on one atom in a supercell of 64 atoms, and the valence electrons relaxed (ΔSCF). Our own script subtracts the reference crystal's result", "program": "VASP 6.6.1", "known_error": "In our tests on 43 lines of metals it missed the measured shifts by 0.3 eV on average, and Pd's and Pt's in intermetallics were about 0.6 too high."}, "notes": ["A positive shift is a higher binding energy than the reference's. The initial-state part is from the level's depth in the ground state, and the screening part is positive where the hole is screened less well than in the reference. Satellites, vibrations and surfaces are left out.", "The level's depth is from the crystal's own cell, and the screening part from two runs of the supercell with the same settings, with the hole and without. There the hole's atom is a species of its own, and the others may have softer PAW files.", "The reference was calculated at its measured structure."], "values": {"binding_energy_from_the_fermi_level_eV": 188.31, "binding_energy_shift_eV": 0.41, "initial_state_part_eV": 0.73, "screening_part_eV": -0.32, "counted_from": "the Fermi level", "reference_counted_from": "the Fermi level"}, "structure": {"cell": {"a": 2.917, "b": 7.308, "c": 2.964}, "sites": [["Ni", "4c", 0, 0.1467, 0.25], ["B", "4c", 0, 0.432, 0.25]], "relaxed_in": "r²SCAN", "starting_structure": "a measured one from the Crystallography Open Database"}, "ground_state": {"method": "r²SCAN", "program": "our DFT code", "energy_above_hull_meV_per_atom": 2, "magnetic_order": "none"}, "run_times": {"this_property": ["VASP, r²SCAN ground state with its core levels, 2 runs: 29 s (3 atoms, 8,379 k-points) and 92 s (4 atoms, 6,600 k-points) on 16 vCPUs (AMD EPYC).", "VASP, r²SCAN ΔSCF core-level binding energy from a ground state and a core-hole run, 2 runs: 12 min (64 atoms, 4×4×4 k-mesh) and 12 min (81 atoms, 48 k-points) on 16 vCPUs.", "Together these used 7.0 vCPU-hours.", "Its runs, timed or not, include those on its reference."]}}